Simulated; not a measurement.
{"formula": "Ba2Au3InSb4", "space_group": "P-4m2", "property": "Mössbauer parameters", "of": {"nucleus": "197Au"}, "method": {"name": "r²SCAN+rVV10", "program": "dft", "known_error": "Those of linear gold(I) were 11 to 38% too small, and those of square-planar gold(III) up to 1.9 mm/s off, most of all where the measured one is near zero."}, "notes": ["Spin–orbit coupling is left out, which can move the gradients at and beside Au, In and Sb. In our tests it moved some heavy elements' by next to nothing, and Bi's in Bi₂Se₃ by over half."], "values": {"sites": {"Au1": {"isomer_shift_mm_per_s": null, "quadrupole_splitting_mm_per_s": -0.25, "Vzz_1e21_V_per_m2": -2.4, "asymmetry": 0, "Vzz_axis": "along c"}, "Au2": {"isomer_shift_mm_per_s": null, "quadrupole_splitting_mm_per_s": -0.52, "Vzz_1e21_V_per_m2": -4.84, "asymmetry": 0.17, "Vzz_axis": "along c (towards a neighbouring Sb)"}}}, "structure": {"cell": {"a": 5.021, "c": 10.934}, "sites": [["Ba", "2g", 0, 0.5, 0.2529], ["Au", "1a", 0, 0, 0], ["Au", "2g", 0, 0.5, 0.6174], ["In", "1b", 0.5, 0.5, 0], ["Sb", "1c", 0.5, 0.5, 0.5], ["Sb", "1d", 0, 0, 0.5], ["Sb", "2g", 0, 0.5, 0.8663]], "relaxed_in": "r²SCAN+rVV10", "starting_structure": "a calculated one from the Alexandria database"}, "ground_state": {"method": "r²SCAN+rVV10", "program": "dft", "energy_above_hull_meV_per_atom": 64, "magnetic_order": "none"}, "notes_on_the_results": {"notes": ["The parameters are for atoms at rest. Velocities are for the γ ray of 77.3 keV. The splitting has the sign of eQVzz, for the ground level's tabulated quadrupole moment Q of +547 mb (Stone, IAEA, INDC(NDS)-0833, 2021). A site's number counts its element's sites in the structure's order.", "At Au1 the isomer shift comes out as +1.73 mm/s.", "At Au2 the isomer shift comes out as +1.82 mm/s.", "By Löwdin's projections in the DFT code, Au1's d orbitals hold 9.73 electrons, and dxy + dx²−y² − (dxz + dyz)/2 − dz² is −0.01, with z along the axis of Vzz; Au2's d orbitals hold 9.65 electrons, and dxy + dx²−y² − (dxz + dyz)/2 − dz² is −0.02, with z along the axis of Vzz. These counts move charge from anions to cations, so they compare only between sites with like neighbours, and to about 0.03 electron. A positive imbalance makes Vzz more positive, but uneven p orbitals, which aren't counted, often outweigh it.", "The isomer shift is against a source in Pt, from the density at the nucleus by a straight line that is fitted to the measured shifts of 12 sites. It misses those by nearly a fifth of their range, so the shift isn't given as a value."]}, "run_times": {"this_property": ["r²SCAN+rVV10 single point with electric field gradients (10 atoms, 1,440 k-points): 90 s on 4 vCPUs (Intel Xeon).", "r²SCAN+rVV10 single point with electric field gradients on a coarser k-mesh as a check (10 atoms, 648 k-points): 81 s on 4 vCPUs (Intel Xeon).", "r²SCAN+rVV10 single point (10 atoms, 294 k-points): 72 s on 4 vCPUs (Intel Xeon).", "Together these used 16 vCPU-minutes."]}}